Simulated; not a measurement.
{"formula": "Ru0.25Ti0.75O2", "space_group": "P4_2/mnm", "property": "random alloy", "of": {"alloy": "Ru1-xTixO2", "x": 0.75}, "method": {"name": "r²SCAN on a special quasirandom cell of 60 atoms, at 0 K and without the entropy of mixing; the gap is HSE06's without spin–orbit coupling, from that cell's highest filled level to its lowest empty one", "program": "The DFT code, and icet 4.0 for the arrangement", "known_error": "In our one test on a magnet of a 4d or 5d metal HSE06's gap was about 2 eV wider than the measured one, and in 44 magnetic insulators of 3d metals it missed by 0.7 eV on average."}, "notes": ["The gap is that of one small arrangement, whose outermost levels may lie on a few atoms, so it can differ in a larger cell.", "Without a U, r²SCAN's gap in a compound with moments on an open d shell can be several times too narrow, or missing.", "HSE06 can hold up the moments of an open d shell, and open a false gap in a compound that is really a metal, or make a real gap far too wide.", "r²SCAN can choose the wrong magnetic order for an end member, or give one to a crystal that really has none.", "Spin–orbit coupling is left out, though it is strong on Ru, and can change or remove the moments, and with them the order and any gap.", "The distances are means over each shared site's 6 nearest atoms.", "The formation energy is relative to ω-Ti (lower in r²SCAN than its usual form), hcp Ru and O₂ molecules.", "The TiO₂ on the hull lies 14 meV per atom below its usual form, which is in space group P4_2/mnm (COD 9001681).", "Our list of phases has no other structure of this formula, so none was compared."], "caution": "Some of these results are doubtful; see the notes after them.", "structure": {"cell": {"a": 4.603, "c": 2.97}, "sites": [[{"Ru": 0.25, "Ti": 0.75}, "2a", 0, 0, 0], ["O", "4f", 0.3023, 0.3023, 0]], "relaxed_in": "r²SCAN", "starting_structure": "one between the relaxed RuO2 and TiO2, both begun in the structure of RuO2, which is a measured one from the Crystallography Open Database"}, "values": {"band_gap_eV": 1.8, "mixing_energy_meV_per_atom": 24.2, "interaction_parameter_eV_per_shared_site": 0.388, "formation_energy_eV_per_atom": -2.758, "net_spin_moment_μB_per_atom": null, "mean_sizes_of_spin_moments_in_atomic_spheres_μB": {"Ru": 1.01}, "density_g_per_cm3": 4.92, "volume_Å3_per_atom": 10.49, "volume_above_vegards_law_percent": 0.6, "mean_nearest_neighbour_distances_Å": {"Ru–O": 1.98, "Ti–O": 1.96}}, "ground_state": {"method": "r²SCAN", "program": "dft", "energy_above_hull_meV_per_atom": 35}, "notes_on_the_results": {"notes": ["By a learned potential, TiO2 would distort in this structure and gain 1 meV per atom. Its energy and volume leave that out, while the alloy's cell was free to distort, so the mixing energy may be too low, and the departure from Vegard's law may be the distortion's.", "Among measured and predicted phases the hull is of TiO2 (I4_1/amd) and RuO2 (P4_2/mnm), and lies 11 meV per atom below the end members in this structure, from which the mixing energy is taken.", "The cell's spins were started in the antiferromagnetic order that was found for RuO2. No other start was tried, so a lower state may exist, and a real alloy's spins may be disordered. The mixing energy is taken from each end member's own lowest state, which for TiO2 has no moments.", "The cell's net moment of 0.03 μB per atom doesn't count as a value, since it depends on how this one arrangement shares the atoms between the two directions of spin.", "The structure is the supercell's average, in RuO2's symmetry, and the atoms lie up to 0.10 Å from its sites. A learned potential took the relaxation's first steps, and DFT finished it."]}, "run_times": {"this_property": ["r²SCAN single point, 13 runs: from 2 s (6 atoms, 576 k-points) to 2.1 min (12 atoms, 216 k-points, spin-polarised, light settings) on 4 vCPUs (AMD EPYC), summing to 5.2 min.", "r²SCAN single point, 2 runs (spin-polarised): 10 s (12 atoms, 216 k-points, light settings) and 34 min (60 atoms, 168 k-points) on 16 vCPUs (AMD EPYC).", "r²SCAN relaxation, 4 runs (6 atoms): from 3 s (90 k-points, 2 steps) to 14 s (588 k-points, 6 steps) on 4 vCPUs, summing to 31 s.", "r²SCAN relaxation, 2 runs (spin-polarised): 38 s (6 atoms, 588 k-points, 5 steps) and 25 min (60 atoms, 80 k-points, 6 steps) on 16 vCPUs (AMD EPYC).", "r²SCAN single point with band energies, 3 runs (spin-polarised): from 19 s (6 atoms, 1,408 k-points, bands at 527 k-points) to 42 min (60 atoms, 168 k-points, bands at 126 k-points) on 16 vCPUs (AMD EPYC), summing to 72 min.", "r²SCAN single point with band energies, 2 runs (6 atoms, 144 k-points): 2 s (bands at 13 k-points) and 3 s (bands at 106 k-points) on 4 vCPUs (AMD EPYC).", "The learned potential PET-MAD, first guess at the structure, which DFT may not use (6 atoms): 14 s on 4 vCPUs (Intel Xeon).", "The learned potential PET-OMat, relaxations of the shaken end members, with the choice of their supercell (60 atoms): 32 s on 4 vCPUs (Intel Xeon).", "icet and the learned potential PET-OMat, search for a special quasirandom structure, and its relaxation to start DFT from (60 atoms): 25 s on 4 vCPUs (Intel Xeon).", "r²SCAN relaxation, unconverged (60 atoms, 80 k-points, spin-polarised, 6 steps): 22 min on 16 vCPUs (AMD EPYC).", "HSE06 single point with band energies (60 atoms, 12 k-points, bands at 2 k-points, spin-polarised): 32 min on 32 vCPUs (Intel Xeon).", "Together these used 58 vCPU-hours.", "Its runs, timed or not, include those on its pure end members."]}}